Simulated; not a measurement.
{"property": "core-level binding energies and their shifts (XPS)", "surface": "bare NiAl(110)", "species": "CF2 (difluorocarbene), adsorbed whole. Its C is bonded to 1 Ni of the surface.", "structure_from": "r²SCAN+rVV10 in our DFT code relaxed it, after a search with a learned potential. It's the lowest structure found in which the adsorbate stays whole, but the search also met a lower product of a reaction. In that functional it lies at -1.88 eV from the clean slab and the free adsorbate.", "series": ["Core levels after adsorption of CFx on bare NiAl(110), changing the number of F", "Core levels after adsorption of CF2 on bare silicides and aluminides, changing the compound"], "slab": "The slab was cut from the bulk crystal, with 4 atomic layers. The lowest 2 are held at the bulk's places. Here its cell has 32 Ni, 32 Al, C and 2 F in all, on 0.92 nm², which makes 1.08 of the added species per nm².", "definition": "A binding energy is the energy that takes one electron out of that atom's core shell, with the other electrons relaxed and the nuclei held, as in the main line of an X-ray photoelectron spectrum (XPS). It counts from the Fermi level. For a shift from a gas, the clean face's work function is added. A shift is this line less the other, so that a positive one is a higher binding energy. Its initial-state part is the change in the depth of the shell's Kohn–Sham level without a hole, and its final-state part is the rest, which is negative where the hole is better screened. Satellites, multiplets and vibrations are left out.", "method": "Plane-wave PAW DFT in VASP 6.6.1, in r²SCAN, RPBE and PBEsol, all on that one structure, with a cutoff of 450 eV, real-space projectors, Gaussian smearing of 0.15 eV, a Γ-centred 3×3 mesh, and the Coulomb kernel cut off across the vacuum. The PAW files are Ni, Al_GW, C and F. Each energy is the difference of two self-consistent total energies, with and without the hole (ΔSCF). The hole is spherical and has no spin, and the rest of the core is frozen. The runs have no spin. The electron goes to the Fermi level. Our own classical correction, for a charge and its mirror image with the calculated dipole, takes out the repulsion of the hole's periodic images. Charges are Bader's, from critic2, and count the hole's own. They're only a rough guide to a shift, since a hole makes its atom's basin swell, and the border between two atoms of one element moves easily. So a species' gain of Bader electrons overstates what the hole draws from the slab, most of all where its atom is bonded to the surface. A bond here is a distance within about 0.4 Å of the sum of two covalent radii.", "scale": "The calculation gives only differences, so each functional is made to match one measured line of each element, which no shift depends on: C 1s at 290.84 eV in CH4 gas (as given by Wang and Chong, 2025); F 1s at 694.31 eV in HF gas (as given by Beach, 1985); Ni 2p3/2 at 852.8 eV from the Fermi level in NiAl (as given by Hsu et al., 1988); Al 2p3/2 at 72.7 eV from the Fermi level in aluminium (as given by Preobrajenski et al., 2021).", "known_errors": "Our lab check was on faces of metals, clean and with atoms or small molecules. r²SCAN missed 19 measured shifts of the substrate's own top atoms by 0.07 eV on average, or 20% of their mean size (RPBE by 0.06 eV and PBEsol by 0.06 eV), and by 0.1 at most, and had the right sign in 15 of the 15 of 0.2 eV or more. It missed 34 binding energies by 0.20 eV on average, or 0.05% (RPBE by 0.26 eV and PBEsol by 0.27 eV), and by 0.7 at most. In a change of those from one species or surface to another it missed by 0.29 eV, or 23% of the changes' mean size. That met our own marks. It had no case like this one, with such a species on this sort of substrate, so these values' errors may be larger. The scale of Al is set in a metallic crystal, and carries over to other materials less well. On such scales r²SCAN's binding energies of gases were off from measurements by -0.1 to +0.1 eV for Sn, -1.2 to -0.3 eV for Ti, -1.1 to -0.3 eV for Cr, +0.3 to +0.4 eV for Fe and +0.2 to +0.9 eV for Co (at most 0.3%), and no other element was tested. A distance between such a line and another element's has that error too, and shifts between like compounds should be surer. On the molecules by which we chose the PAW files, r²SCAN's shifts differed on average from those of all-electron PySCF, whose whole core relaxes, by 0.05 eV for C (1%; 10 molecules; 0.03 eV in the final-state part alone), 0.03 eV for F (3%; 8 molecules; 0.01 eV in the final-state part alone), 0.08 eV for Ni (8%; 3 molecules; 0.23 eV in the final-state part alone) and 0.15 eV for Al (6%; 6 molecules; 0.09 eV in the final-state part alone). In tests on Al, Cu or Ru, a line moved by 0.02 eV on average and 0.07 at most with the holes twice as far apart, at the same coverage (6 holes, in PBEsol); by 0.01 eV on average and 0.02 at most with a finer k-mesh (6 holes, in PBEsol); by 0.04 eV on average and 0.14 at most with a cutoff of 600 eV and exact projectors (6 holes, in r²SCAN). At the top of a tall species the holes' distance moved one by 0.11 eV. No thicker slab of a metal was tested. No shift of a surface species from a free molecule was checked against measurements, and such a one also has the error of the face's vacuum level. The lines are for this coverage, and include the field of the species in the other cells. In three PBEsol tests outside metals, a quarter of the coverage moved a line by 0.14 to 0.37 eV, or 14 to 27% of the species' change to the vacuum level. A line also depends on its structure: bonds 0.02 Å shorter moved one molecule's Hf 4f by 0.22 eV.", "substrate": {"about": "Its own lines are of a hole in a supercell of 128 atoms of the bulk crystal, at the slab's calculated lattice. The scales' crystals have lattices of their own, so even a pure metal's line can differ a little from the one that sets its scale.", "binding_energy_eV": {"Ni 2p3/2": {"r²SCAN": 852.87, "RPBE": 852.87, "PBEsol": 852.87}, "Al 2p3/2": {"r²SCAN": 72.42, "RPBE": 72.48, "PBEsol": 72.46}}, "clean_face's_work_function_eV": {"r²SCAN": 4.83, "RPBE": 4.62, "PBEsol": 4.81}, "work_function_with_the_species_in_r²SCAN_eV": 4.75}, "lines": [{"line": "C 1s", "atom": "C1", "which_is": "C in CF2, bonded to 2 F, and to Ni of the surface", "atoms_like_it_with_itself": 1, "bond_lengths_ang": {"F": [1.32, 1.32], "surface Ni": [1.79]}, "height_over_the_clean_face's_outermost_heavy_atom_ang": 1.9, "binding_energy_eV": {"r²SCAN": 287.13, "RPBE": 287.02, "PBEsol": 287.24}, "shifts": [{"from": "free CF2's C bonded to 2 F", "eV": {"r²SCAN": -6.25, "RPBE": -6.24, "PBEsol": -6.06}, "initial-state_part_in_r²SCAN_eV": 0.51, "final-state_part_in_r²SCAN_eV": -6.76}], "in_r²SCAN": {"bader_charge_without_and_with_the_hole_e": [1.11, 0.36], "species'_gain_of_bader_electrons_with_the_hole": 1.2, "correction_for_the_hole's_images_already_included_eV": 0.0}}, {"line": "F 1s", "atom": "F2", "which_is": "F in CF2, bonded to C", "atoms_like_it_with_itself": 2, "bond_lengths_ang": {"C": [1.32]}, "height_over_the_clean_face's_outermost_heavy_atom_ang": 2.7, "binding_energy_eV": {"r²SCAN": 686.8, "RPBE": 686.76, "PBEsol": 686.84}, "shifts": [{"from": "free CF2's F bonded to C", "eV": {"r²SCAN": -3.86, "RPBE": -3.97, "PBEsol": -3.88}, "initial-state_part_in_r²SCAN_eV": -0.15, "final-state_part_in_r²SCAN_eV": -3.71}], "in_r²SCAN": {"bader_charge_without_and_with_the_hole_e": [-0.68, 0.01], "species'_gain_of_bader_electrons_with_the_hole": 0.79, "correction_for_the_hole's_images_already_included_eV": -0.04}}, {"line": "Ni 2p3/2", "atom": "Ni3", "which_is": "surface Ni bonded to 6 Al and 4 Ni, and to C of the species", "atoms_like_it_with_itself": 1, "bond_lengths_ang": {"Al": [2.51, 2.51, 2.52, 2.52, 2.57, 2.57], "Ni": [2.93, 2.93, 2.95, 2.96], "species C": [1.79]}, "height_over_the_clean_face's_outermost_heavy_atom_ang": 0.1, "binding_energy_eV": {"r²SCAN": 853.54, "RPBE": 853.48, "PBEsol": 853.46}, "shifts": [{"from": "the substrate's own line", "eV": {"r²SCAN": 0.66, "RPBE": 0.61, "PBEsol": 0.59}, "initial-state_part_in_r²SCAN_eV": 0.86, "final-state_part_in_r²SCAN_eV": -0.2}], "in_r²SCAN": {"bader_charge_without_and_with_the_hole_e": [-1.19, -0.53], "correction_for_the_hole's_images_already_included_eV": 0.0}}], "agreement_of_the_functionals": {"shifts_whose_sign_they_agree_on": 3, "shifts_whose_sign_they_disagree_on": 0, "their_mean_span": "0.12 eV, or 3% of the shifts' mean size"}, "clean_face's_top_atoms'_binding_energies_in_r²SCAN_eV": ["Ni bonded to 6 Al and 4 Ni, 0.2 Å deep: 852.50", "Ni bonded to 8 Al and 6 Ni, 2.1 Å deep: 852.83"], "structure": {"about": "In Å, with z along the outward normal. The atoms with lines are numbered, and the rest of the species and the slab's nearest atoms follow.", "cell_ang": [[11.43, 0.0, 0.0], [-5.715, 8.082, 0.0], [0.0, 0.0, 19.0]], "atoms": ["C1 0.00 0.00 0.00", "F2 1.01 -0.26 0.80", "Ni3 0.00 0.00 -1.79", "F -1.01 0.27 0.80", "Al -1.45 -2.04 -1.90", "Al 1.45 2.04 -1.90", "Al 1.46 -2.05 -1.92", "Al -1.46 2.05 -1.92", "Al -1.42 0.00 -3.93", "Al 1.42 0.00 -3.93", "Ni 2.92 0.00 -2.08", "Ni -2.92 0.00 -2.08", "Ni 0.00 -2.00 -3.96", "Ni 0.00 2.00 -3.96"]}, "run_times": ["the ground state of a slab in VASP, in PBEsol and then RPBE and then r²SCAN (67 atoms): 1,089 s on 16 vCPUs (AMD EPYC).", "a core hole of a slab in VASP, in PBEsol and then RPBE and then r²SCAN, 3 runs (67 atoms): 744 to 1,370 s each on 16 vCPUs (AMD EPYC, Intel Xeon)."]}